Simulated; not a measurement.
{"material": "ZrO2 with Y on 6.25% of the cation sites and compensating vacancies on 1.56% of the O sites, as a (001) film at -3% biaxial strain", "series": ["Fluorite oxides with 2 Y on cation sites and 1 anion vacancy, in a cell of 32 formula units, as a (001) film at -3% strain: the host changes", "ZrO2 with 2 X on cation sites and 1 anion vacancy, in a cell of 32 formula units, as a (001) film at -3% strain: the element X changes", "ZrO2 with 2 Y on cation sites and 1 anion vacancy, in a cell of 32 formula units, as a (001) film: the strain changes"], "method": "Plane-wave PAW DFT in our DFT code, with static nuclei, in a neutral periodic cell of 32 formula units, Zr30Y2O63. Structures were searched with the learned potential PET-MAD, which also proposed the steps, and relaxed on r²SCAN+rVV10's forces at the k-point (¼, ¼, ¼). Values in r²SCAN, PBEsol and LDA are each relaxed again in that functional, on its own lattice, and HSE06's are single points on the r²SCAN+rVV10 structures. Energies, gaps and charges are taken on four k-points that include Γ, after a search for lower electronic states, which also tries spin in the main method, and in the others if the gap is narrow. A gap is between the last filled and the first empty level there, a defect's included. The smooth cutoff is centred at 570 eV, or 510 eV in HSE06. The film is a bulk cell with no surfaces, whose plane is held at this strain from the same composition's stress-free polar phase (positive is tensile). It can stretch and shear out of that plane. The polar phase's long axis is a, its polar and spacer layers alternate along b, and its polar axis is c. Space groups are those of the pure oxides. The starting state was tested for a plateau by relaxing its atoms further, towards 0.001 eV/Å, and then its cell if they moved, and any fall of over 0.5 meV per formula unit was kept. The reversed states and any minimum on a route weren't tested so. The cations are in one fixed quasi-random arrangement. Coordinations are Hoppe's effective ones, with their weighted bond lengths. The dopants' and vacancies' sites aren't searched again in the reversed state, so it can differ in energy. Uniform reversal is a climbing elastic band on which the rows of anions along c are held in step, as is the ions' net shift along a and b. The atoms are otherwise free. A barrier is its top over the starting state. That top wasn't tested for a second unstable direction, so a lower way may lie beside it. The polarisation is half the charge that a reversal moves along c, by Berry phases. Those phases, and the images' and the reversed state's energies, are at (¼, ¼, ¼). The steepest slope is the field along c at which the band's own path would run downhill throughout. Nothing is relaxed in a field, so it only estimates the intrinsic coercive field. Real films switch by nuclei and moving walls, at lower fields. The free path holds no atoms, and its barrier depends on the cell's size. It was searched with PET-MAD, on which its way between the saddles rests. The other methods have only the saddle that is highest in the main one.", "known_errors": ["The checks against measurements give mean differences, for r²SCAN+rVV10 unless another method is named. Our marks were set beforehand. A value's is in brackets, and changes between compositions or stresses have to be within 50% of their size, with 80% going the right way.", "The polarisation by the tetragonal route, against spontaneous ones inferred from Y-doped HfO2 films: 12% off on 3 values (mark 20%). This met our marks.", "That polarisation, against √3 times the remanent one of (111) HfO2 films with Ce, Y or Zr: 2.1 times as large on 5 values (mark 20%); the changes are 46% off; 2 of 2 go the right way. This missed our marks. A remanent value counts only the part of a film that is polar and switches.", "The steepest slope of a uniform reversal's energy against its polarisation, on the route where it's least, against the coercive fields along c of (111) HfO2 films with Ce, Y or Zr: 7.7 times as large on 5 values (mark 50%). This missed our marks. Films switch by nuclei and moving walls.", "Barriers have no measured values. Other dopants weren't checked, nor the effects of vacancies or strain.", "VASP's r²SCAN+rVV10 differs by 4% on 22 barriers (of 74 meV per formula unit on average).", "In undoped crystals, on 24 barriers (of 106 meV per formula unit on average), the differences from the RPA are 5% for r²SCAN+rVV10, 7% for r²SCAN, 5% for PBEsol, 9% for LDA and 12% for HSE06.", "The free path is searched twice, the second time harder, and the lower sound one is kept. ", "Our DFT code warns that the Berry phases' mesh is coarse, but 2×2×4 k-points changed 15 polarisations by 0.3% at most.", "Another quasi-random arrangement of the dopants changed 48 uniform barriers by 11% on average, and 37 meV per formula unit at most."], "doubts": ["Some of these results are doubtful; see the notes after them."], "starting_state": {"r²SCAN+rVV10": {"a_b_c_A": [5.122, 4.924, 5.22], "angles_deg": [89.7, 89.9, 90.0], "volume_per_cation_site_A3": 32.91, "by_element": {"Y": {"coordination": 6.3, "bond_A": 2.236, "bader_charge_e": 2.23}, "Zr": {"coordination": 6.7, "bond_A": 2.121, "bader_charge_e": 2.68}, "O": {"coordination": 3.4, "bond_A": 2.123, "bader_charge_e": -1.35}}, "mean_anion_shifts_from_fluorite_A": {"tetragonal_along_a": 0.328, "polar_along_c": 0.29, "antipolar_along_c": 0.287}, "mean_stress_in_the_plane_GPa": -14.5}, "gap_eV": {"r²SCAN+rVV10": 3.73, "HSE06": 4.84}}, "uniform_reversal": {"by the tetragonal structure": {"motion": "The threefold oxygens go back through their fluorite sites, and the same layers end polar.", "barrier_meV_per_formula_unit": {"r²SCAN+rVV10": 34.5, "r²SCAN": 34.9, "PBEsol": 30.9, "LDA": 23.5, "HSE06": 31.6}, "polarisation_uC_per_cm2": {"r²SCAN+rVV10": 56.5, "r²SCAN": 55.5, "PBEsol": 56.8, "LDA": 56.3}, "steepest_slope_as_a_field_there_and_back_MV_per_cm": {"r²SCAN+rVV10": [9.1, 7.8], "r²SCAN": [7.6, 6.3], "PBEsol": [8.8, 7.6], "LDA": [11.8, 10.9]}, "reversed_state's_energy_meV_per_formula_unit": {"r²SCAN+rVV10": 18.1, "r²SCAN": 17.8, "PBEsol": 16.5, "LDA": 16.2}, "r²SCAN+rVV10": {"band": "It began as a straight one by the undistorted tetragonal structure, since a band by way of the relaxed tetragonal minimum was higher.", "note": "A structure on the way lies below both polar states, so they're only metastable against it.", "anions'_mean_travel_against_the_cations_A": 0.567, "effective_charge_of_an_anion_over_that_travel_e": -2.08, "images": {"charge_switched_uC_per_cm2": [0.0, 6.9, 14.0, 21.8, 30.8, 41.7, 55.3, 69.9, 81.3, 91.5, 98.7, 106.0, 113.1], "energy_meV_per_formula_unit": [0.0, 5.2, 16.0, 24.4, 22.1, 6.6, -7.8, 5.4, 34.4, 30.8, 22.5, 18.1], "largest_force_left_eV_per_A": 0.03}}, "top": {"r²SCAN+rVV10": {"a_b_c_A": [5.122, 4.924, 5.209], "angles_deg": [90.7, 90.1, 90.0], "volume_per_cation_site_A3": 32.85, "by_element": {"Y": {"coordination": 6.7, "bond_A": 2.232, "bader_charge_e": 2.23}, "Zr": {"coordination": 6.6, "bond_A": 2.122, "bader_charge_e": 2.69}, "O": {"coordination": 3.4, "bond_A": 2.127, "bader_charge_e": -1.35}}, "mean_anion_shifts_from_fluorite_A": {"tetragonal_along_a": 0.268, "polar_along_c": -0.161, "antipolar_along_c": -0.13}, "mean_stress_in_the_plane_GPa": -15.0}, "gap_eV": {"r²SCAN+rVV10": 4.0, "HSE06": 5.09}}}, "with the layers changing roles": {"motion": "The spacer layers turn polar as the polar ones turn into spacers. Halfway is the Pbcn structure, or the tetragonal one where the antipolar shift vanishes.", "barrier_meV_per_formula_unit": {"r²SCAN+rVV10": 39.7, "r²SCAN": 39.3, "PBEsol": 36.0, "LDA": 30.5, "HSE06": 35.9}, "polarisation_uC_per_cm2": {"r²SCAN+rVV10": 56.2, "r²SCAN": 55.0, "PBEsol": 56.2, "LDA": 55.8}, "steepest_slope_as_a_field_there_and_back_MV_per_cm": {"r²SCAN+rVV10": [10.2, 7.9], "r²SCAN": [8.6, 6.4], "PBEsol": [9.7, 7.7], "LDA": [13.0, 10.9]}, "reversed_state's_energy_meV_per_formula_unit": {"r²SCAN+rVV10": 24.8, "r²SCAN": 24.5, "PBEsol": 24.3, "LDA": 24.6}, "antipolar_shift_near_halfway_A": {"r²SCAN+rVV10": 0.01, "r²SCAN": 0.01, "PBEsol": 0.0, "LDA": 0.01}, "r²SCAN+rVV10": {"note": "A structure on the way lies below both polar states, so they're only metastable against it.", "anions'_mean_travel_against_the_cations_A": 0.563, "effective_charge_of_an_anion_over_that_travel_e": -2.08, "images": {"charge_switched_uC_per_cm2": [0.0, 11.9, 23.1, 33.8, 43.6, 51.6, 56.2, 62.4, 71.1, 81.4, 92.6, 102.2, 112.4], "energy_meV_per_formula_unit": [0.0, 12.8, 25.2, 19.2, 4.0, -8.0, -4.8, 9.6, 30.2, 39.7, 33.0, 24.8], "largest_force_left_eV_per_A": 0.04}}, "top": {"r²SCAN+rVV10": {"a_b_c_A": [5.122, 4.924, 5.212], "angles_deg": [90.2, 90.4, 90.0], "volume_per_cation_site_A3": 32.87, "by_element": {"Y": {"coordination": 6.7, "bond_A": 2.242, "bader_charge_e": 2.23}, "Zr": {"coordination": 6.6, "bond_A": 2.119, "bader_charge_e": 2.69}, "O": {"coordination": 3.4, "bond_A": 2.125, "bader_charge_e": -1.35}}, "mean_anion_shifts_from_fluorite_A": {"tetragonal_along_a": 0.274, "polar_along_c": -0.166, "antipolar_along_c": 0.15}, "mean_stress_in_the_plane_GPa": -15.3}, "gap_eV": {"r²SCAN+rVV10": 3.94, "HSE06": 5.04}}}, "across the cation planes": {"motion": "The threefold oxygens go on through a plane of cations, by the Pbcm structure. That moves charge the opposite way to the other two routes.", "barrier_meV_per_formula_unit": {"r²SCAN+rVV10": 102.5, "r²SCAN": 111.4, "PBEsol": 103.3, "LDA": 104.8, "HSE06": 127.9}, "polarisation_uC_per_cm2": {"r²SCAN+rVV10": 65.1, "r²SCAN": 65.7, "PBEsol": 65.6, "LDA": 67.7}, "steepest_slope_as_a_field_there_and_back_MV_per_cm": {"r²SCAN+rVV10": [15.7, 15.1], "r²SCAN": [16.2, 15.1], "PBEsol": [16.2, 15.0], "LDA": [18.0, 16.3]}, "reversed_state's_energy_meV_per_formula_unit": {"r²SCAN+rVV10": 1.8, "r²SCAN": 2.0, "PBEsol": 1.7, "LDA": 1.5}, "r²SCAN+rVV10": {"anions'_mean_travel_against_the_cations_A": 0.704, "effective_charge_of_an_anion_over_that_travel_e": -1.93, "images": {"charge_switched_uC_per_cm2": [0.0, 5.6, 11.4, 18.8, 28.2, 38.8, 49.8, 60.1, 66.6, 71.1, 74.4, 84.5, 90.4, 98.8, 107.5, 116.1, 123.5, 130.1], "energy_meV_per_formula_unit": [0.0, 3.2, 14.3, 37.1, 66.1, 91.7, 102.0, 92.2, 75.2, 66.4, 78.4, 88.6, 85.2, 69.5, 44.9, 21.1, 6.3, 1.8], "largest_force_left_eV_per_A": 0.06}}, "top": {"r²SCAN+rVV10": {"a_b_c_A": [5.122, 4.924, 5.201], "angles_deg": [89.8, 89.9, 90.0], "volume_per_cation_site_A3": 32.8, "by_element": {"Y": {"coordination": 5.9, "bond_A": 2.235, "bader_charge_e": 2.22}, "Zr": {"coordination": 6.2, "bond_A": 2.113, "bader_charge_e": 2.67}, "O": {"coordination": 3.1, "bond_A": 2.108, "bader_charge_e": -1.34}}, "mean_anion_shifts_from_fluorite_A": {"tetragonal_along_a": 0.377, "polar_along_c": 0.561, "antipolar_along_c": 0.571}, "mean_stress_in_the_plane_GPa": -9.7}, "gap_eV": {"r²SCAN+rVV10": 3.46, "HSE06": 4.55}}}}, "easiest_uniform_route": {"r²SCAN+rVV10": "by the tetragonal structure", "r²SCAN": "by the tetragonal structure", "PBEsol": "by the tetragonal structure", "LDA": "by the tetragonal structure", "HSE06": "by the tetragonal structure"}, "lowest_free_path_found": {"search": "PET-MAD relaxed 14 paths, towards 3 reversed states. The one that was kept, by its r²SCAN+rVV10 top, began as the route across the cation planes, taken by single rows of oxygen. It has 6 high summits in PET-MAD, of which r²SCAN+rVV10 refined 1.", "barrier_meV_per_formula_unit": {"r²SCAN+rVV10": 23.3, "r²SCAN": 27.4, "PBEsol": 24.9, "HSE06": 34.2}, "PET-MAD": {"deepest_well_on_the_way_under_both_polar_states_meV_per_formula_unit": 32}, "r²SCAN+rVV10": {"barrier_eV_per_cell": 0.75, "barrier_over_the_lowest_uniform_one": 0.68, "rows_of_oxygen_at_the_top": {"under a fifth of the way": 4, "on their way": 4, "over four fifths of the way": 0}}, "top": {"r²SCAN+rVV10": {"a_b_c_A": [5.122, 4.924, 5.215], "angles_deg": [89.5, 90.0, 90.0], "volume_per_cation_site_A3": 32.88, "by_element": {"Y": {"bond_A": 2.233, "bader_charge_e": 2.22}, "Zr": {"coordination": 6.5, "bond_A": 2.121, "bader_charge_e": 2.67}, "O": {"coordination": 3.3, "bond_A": 2.121, "bader_charge_e": -1.34}}, "mean_anion_shifts_from_fluorite_A": {"tetragonal_along_a": 0.345, "polar_along_c": 0.494, "antipolar_along_c": 0.498}, "mean_stress_in_the_plane_GPa": -12.0}, "gap_eV": {"r²SCAN+rVV10": 3.88, "HSE06": 5.0}}}, "changes": {"from": "ZrO2 with Y on 6.25% of the cation sites and compensating vacancies on 1.56% of the O sites, as a (001) film at 0% biaxial strain", "the barrier to uniform reversal by the tetragonal structure, in meV per formula unit": {"r²SCAN+rVV10": 2.6, "r²SCAN": 3.2, "PBEsol": -0.5, "LDA": -4.3, "HSE06": 0.2, "methods_agree_on_the_sign": "no"}, "the barrier to uniform reversal with the layers changing roles, in meV per formula unit": {"r²SCAN+rVV10": 5.6, "r²SCAN": 6.6, "PBEsol": 2.4, "LDA": -0.6, "HSE06": 3.5, "methods_agree_on_the_sign": "too close to tell"}, "the barrier to uniform reversal across the cation planes, in meV per formula unit": {"r²SCAN+rVV10": -33.2, "r²SCAN": -36.1, "PBEsol": -35.8, "LDA": -32.3, "HSE06": -39.7, "methods_agree_on_the_sign": "yes"}, "the barrier on the lowest free path found, in meV per formula unit": {"r²SCAN+rVV10": -4.7, "r²SCAN": -0.7, "PBEsol": -2.8, "methods_agree_on_the_sign": "no", "note": "The two paths lead to different reversed states, by different routes, which the methods can rank differently."}, "the polarisation that reverses by the tetragonal structure, in μC/cm²": {"r²SCAN+rVV10": 8.5, "r²SCAN": 9.3, "PBEsol": 8.0, "methods_agree_on_the_sign": "yes"}, "the polarisation that reverses across the cation planes, in μC/cm²": {"r²SCAN+rVV10": -1.5, "PBEsol": -0.9, "LDA": 0.9, "methods_agree_on_the_sign": "no"}}, "r²SCAN+rVV10_structure_at_the_top_by_the_tetragonal_structure": {"cell_A": [[10.244, 0.0, 0.0], [0.0, 9.848, 0.0], [-0.015, -0.126, 10.418]], "fractional_positions": {"Y": "0.9887 0.0060 0.0271; 0.2502 0.5064 0.2817", "Zr": "0.9877 0.0077 0.5323; 0.0149 0.2432 0.2823; 0.0045 0.2495 0.7799; 0.9942 0.5075 0.0311; 0.9918 0.5033 0.5264; 0.0121 0.7514 0.2761; 0.0106 0.7447 0.7790; 0.2576 0.0041 0.2769; 0.2579 0.0029 0.7765; 0.2345 0.2376 0.0159; 0.2360 0.2428 0.5338; 0.2571 0.5066 0.7801; 0.2413 0.7463 0.0292; 0.2376 0.7421 0.5301; 0.4909 0.0072 0.0279; 0.4870 0.0070 0.5290; 0.5135 0.2401 0.2853; 0.5054 0.2494 0.7798; 0.5079 0.5105 0.0144; 0.4883 0.5078 0.5262; 0.5102 0.7417 0.2769; 0.5092 0.7499 0.7751; 0.7644 0.0090 0.2835; 0.7570 0.0085 0.7780; 0.7356 0.2462 0.0331; 0.7379 0.2450 0.5324; 0.7625 0.5071 0.2799; 0.7627 0.5110 0.7785; 0.7414 0.7499 0.0315; 0.7393 0.7445 0.5264", "O": "0.1410 0.1219 0.1539; 0.1113 0.1081 0.4019; 0.1356 0.1116 0.6528; 0.1150 0.1215 0.8978; 0.1135 0.3696 0.1337; 0.1554 0.3556 0.3944; 0.0834 0.3582 0.6321; 0.1559 0.3639 0.8793; 0.1367 0.6220 0.1453; 0.1061 0.6195 0.4058; 0.1398 0.6109 0.6536; 0.1125 0.6154 0.9018; 0.0979 0.8621 0.1347; 0.1751 0.8535 0.3732; 0.0808 0.8539 0.6214; 0.1643 0.8576 0.8756; 0.3856 0.1588 0.1460; 0.3602 0.1398 0.4039; 0.3870 0.1375 0.6547; 0.3597 0.1307 0.8988; 0.4181 0.3945 0.3673; 0.3368 0.3920 0.6302; 0.3973 0.3807 0.9010; 0.3908 0.6156 0.1427; 0.3669 0.6473 0.4052; 0.3882 0.6370 0.6514; 0.3658 0.6358 0.8964; 0.3393 0.8985 0.1218; 0.4250 0.9039 0.3635; 0.3332 0.8951 0.6216; 0.4139 0.8937 0.8730; 0.6366 0.1082 0.1516; 0.6148 0.1080 0.4051; 0.6344 0.1155 0.6528; 0.6062 0.1222 0.9010; 0.5706 0.3562 0.1260; 0.6711 0.3509 0.3717; 0.5820 0.3572 0.6256; 0.6541 0.3721 0.8826; 0.6453 0.6121 0.1481; 0.6112 0.6075 0.3985; 0.6392 0.6127 0.6489; 0.6157 0.6234 0.8959; 0.5782 0.8495 0.1180; 0.6703 0.8485 0.3664; 0.5812 0.8561 0.6217; 0.6630 0.8658 0.8797; 0.8819 0.1483 0.1573; 0.8645 0.1438 0.4045; 0.8863 0.1422 0.6508; 0.8531 0.1473 0.8977; 0.8369 0.3983 0.1203; 0.9170 0.3993 0.3694; 0.8340 0.3966 0.6256; 0.9116 0.4000 0.8754; 0.8925 0.6389 0.1504; 0.8602 0.6405 0.3999; 0.8894 0.6409 0.6489; 0.8634 0.6434 0.9012; 0.8342 0.8914 0.1331; 0.9207 0.9007 0.3735; 0.8255 0.9034 0.6136; 0.9121 0.8989 0.8563"}}, "notes_on_the_results": {"doubts": ["In PET-MAD the free path passes through a structure 32 meV per formula unit below both polar states. The barrier that is given counts from the start, and the climb out of that structure is larger."]}, "run_times": ["tighter r²SCAN+rVV10 relaxations of the phases in our DFT code, 6 runs (95 atoms): 45 to 87 s each on 8 vCPUs (AMD EPYC, Intel Xeon).", "one route's r²SCAN+rVV10 relaxations and elastic bands in our DFT code, with starts and steps from PET-MAD, 4 runs (95 atoms): 432 to 1,482 s each on 8 vCPUs (AMD EPYC).", "a search for paths with PET-MAD, and its r²SCAN+rVV10 saddles in our DFT code, 2 runs (95 atoms): 1,015 to 1,511 s each on 16 vCPUs (AMD EPYC).", "r²SCAN+rVV10 single points in our DFT code, with a search for lower electronic states and Bader charges (95 atoms): 937 s on 8 vCPUs (AMD EPYC).", "the phases, bands and saddle relaxed again in r²SCAN, in our DFT code, with steps from PET-MAD (95 atoms): 4,707 s on 8 vCPUs (Intel Xeon).", "tighter r²SCAN relaxations of the phases in our DFT code (95 atoms): 1,165 s on 8 vCPUs (Intel Xeon).", "r²SCAN single points in our DFT code, with a search for lower electronic states (95 atoms): 628 s on 8 vCPUs (AMD EPYC).", "the phases, bands and saddle relaxed again in PBEsol, in our DFT code, with steps from PET-MAD (95 atoms): 900 s on 8 vCPUs (AMD EPYC).", "tighter PBEsol relaxations of the phases in our DFT code (95 atoms): 123 s on 8 vCPUs (AMD EPYC).", "PBEsol single points in our DFT code, with a search for lower electronic states (95 atoms): 253 s on 8 vCPUs (Intel Xeon).", "the phases, bands and saddle relaxed again in LDA, in our DFT code, with steps from PET-MAD (95 atoms): 1,038 s on 8 vCPUs (AMD EPYC).", "tighter LDA relaxations of the phases in our DFT code (95 atoms): 646 s on 8 vCPUs (Intel Xeon).", "LDA single points in our DFT code, with a search for lower electronic states (95 atoms): 196 s on 8 vCPUs (Intel Xeon).", "HSE06 single points in our DFT code, with a search for lower electronic states (95 atoms): 3,745 s on 16 vCPUs (Intel Xeon).", "r²SCAN+rVV10 single points in our DFT code, with a search for lower electronic states and Berry phases (95 atoms): 1,273 s on 8 vCPUs (AMD EPYC).", "r²SCAN single points in our DFT code, with a search for lower electronic states and Berry phases (95 atoms): 1,615 s on 8 vCPUs (AMD EPYC).", "PBEsol single points in our DFT code, with a search for lower electronic states and Berry phases (95 atoms): 535 s on 8 vCPUs (AMD EPYC).", "LDA single points in our DFT code, with a search for lower electronic states and Berry phases (95 atoms): 498 s on 8 vCPUs (AMD EPYC)."]}